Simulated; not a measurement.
{"formula": "SrNiIn4", "space_group": "Cmcm", "property": "optical response and colour of a metal", "method": {"name": "r²SCAN", "program": "dft", "known_error": "In our tests on 21 metals, its reflectance near 633 nm missed the measured one by 4 percentage points in the median, but by 19 to 28 in copper, TiN and AuAl₂, and in an earlier test by 38 in VN."}, "notes": ["The spectrum is that of independent particles, without local fields or spin–orbit coupling. The free electrons' damping isn't calculated, but taken as 0.1 eV. The transitions between bands are smeared by 0.1 eV, and their lifetimes, which would smooth peaks and dips, are left out.", "A reflectance is a flat surface's at normal incidence, and the colour is that of its mirror reflection in daylight. They and ε are means over polarisations. The film is free-standing and has that mean ε, and the sunlight is AM1.5G. The sphere is far smaller than the wavelength, and a value for a range is a mean over photon energy.", "The lowest plasmon is taken as the first energy at which ε₁ rises through zero with an ε₂ under 2, or under 5 if that zero is sharp. The strongest peak of energy loss can lie far higher. Over 8 eV ε₁ often grazes zero, so the plasmon can be many eV wide, and another zero could have counted. Its energy hasn't been tested against measurement."], "values": {"unscreened_plasma_energy_of_free_electrons_eV": 4.95, "least_unscreened_plasma_energy_over_polarisations_eV": 4.03, "polarisation_of_plasmon_and_onset": "along a", "lowest_plasmon_eV": 11.58, "interband_onset_eV": null, "reflectance_percent": {"450 nm": 61, "550 nm": 64, "633 nm": 67, "650 nm": 68}, "permittivity_at_633_nm": {"ε1": -12, "ε2": 20}, "interband_ε2": {"0.5 eV": 77, "0.75 eV": 48, "1 eV": 43, "1.25 eV": 36, "1.5 eV": 35, "2 eV": 19, "3 eV": 12, "5 eV": 4.9}, "plasmonic_quality_−ε1/ε2_at_633_nm": 0.6, "colour_CIELAB": {"L*": 84, "a*": 1, "b*": 3, "C*": 3}, "sunlight_absorbed_by_an_opaque_piece_percent": 31, "daylight_through_a_10_nm_film_percent": 23, "width_of_hyperbolic_range_eV": 0.0, "absorption_of_a_small_sphere_in_water_um2_per_um3": {"400 to 700 nm": 16, "700 to 1350 nm": 3.7}, "mean_interband_ε2_from_800_to_2500_nm": 45}, "structure": {"cell": {"a": 4.488, "b": 17.168, "c": 7.316}, "sites": [["Sr", "4c", 0, 0.3797, 0.25], ["Ni", "4c", 0, 0.7256, 0.25], ["In", "4a", 0, 0, 0], ["In", "4c", 0, 0.5769, 0.25], ["In", "8f", 0, 0.1906, 0.0502]], "relaxed_in": "r²SCAN", "starting_structure": "a calculated one from the Materials Project"}, "ground_state": {"method": "r²SCAN", "program": "dft", "energy_above_hull_meV_per_atom": 16, "magnetic_order": "none"}, "notes_on_the_results": {"notes": ["The free electrons' plasma energy is 4.95 eV (5.9 along a, 4.0 along b and 4.7 along c). The plasmon is given for light polarised along a, where the crystal conducts best. With the transitions between bands, the lowest plasmon lies at 11.58 eV, where that polarisation's ε₁ rises through zero and ε₂, with the free electrons' part, is 0.33.", "For light polarised along a, the ε₂ of the transitions between bands is already over 1 at 0.3 eV, the lowest energy that is looked at, so no onset is given. A clear window, in which it stays under 1 just above the plasmon, is looked for only where the plasmon lies under 5 eV.", "At 633 nm, depending on the polarisation, it reflects 64% along a, 70% along b and 68% along c, a contrast of 6 points.", "The absorption of a small sphere of it in water has no strong, clear peak between 0.5 and 5 eV, but rises to 110 μm² per μm³ by 5 eV. The sphere's plasmon needs ε₁ near −3.5 and a small ε₂."]}, "run_times": {"this_property": ["r²SCAN single point with independent-particle optics (12 atoms, 240 k-points, 99 empty bands): 43 min on 4 vCPUs (AMD EPYC)."]}}